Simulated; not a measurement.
{"formula": "BPN3H9", "space_group": "P2_1/c", "property": "electric field gradients and quadrupole couplings", "method": {"name": "r²SCAN+rVV10", "program": "dft", "known_error": "In our tests on 74 crystals, 83 quadrupole couplings of various elements lay typically 10% from the measured ones, and within 25% four times in five, though small ones can be far off."}, "notes": ["The gradients are for atoms at rest. Vzz is the tensor's principal value of largest size. A coupling is the size of eQVzz/h, for the isotope's tabulated quadrupole moment Q (Stone, IAEA, INDC(NDS)-0833, 2021). A site's number counts its element's sites in the structure's order.", "Our tests had no ²H, and no ¹⁴N in a molecule. Where water or a CH₃, NH₃ or NH₄ group turns, a measured coupling is an average, and can be far smaller.", "The remaining notes are on the crystal's structure and ground state.", "In a crystal of molecules, the gap in r²SCAN+rVV10 was typically 35 to 45% narrower than by G₀W₀ in our tests."], "values": {"sites": {"B": {"Vzz_1e21_V_per_m2": 0.66, "asymmetry": 0.31, "Vzz_axis": "towards a neighbouring P", "isotope": "11B", "quadrupole_coupling_size_MHz": 0.645, "highest_NQR_line_MHz": 0.328}, "P": {"Vzz_1e21_V_per_m2": -9.33, "asymmetry": 0.07}, "N1": {"Vzz_1e21_V_per_m2": -8.09, "asymmetry": 0.07, "isotope": "14N", "quadrupole_coupling_size_MHz": 4.0, "highest_NQR_line_MHz": 3.07}, "N2": {"Vzz_1e21_V_per_m2": -7.51, "asymmetry": 0.03, "isotope": "14N", "quadrupole_coupling_size_MHz": 3.71, "highest_NQR_line_MHz": 2.81}, "N3": {"Vzz_1e21_V_per_m2": -7.34, "asymmetry": 0.1, "isotope": "14N", "quadrupole_coupling_size_MHz": 3.63, "highest_NQR_line_MHz": 2.82}, "H1": {"Vzz_1e21_V_per_m2": 3.59, "asymmetry": 0.16, "isotope": "2H", "quadrupole_coupling_size_MHz": 0.248, "highest_NQR_line_MHz": 0.196}, "H2": {"Vzz_1e21_V_per_m2": 3.57, "asymmetry": 0.15, "isotope": "2H", "quadrupole_coupling_size_MHz": 0.247, "highest_NQR_line_MHz": 0.194}, "H3": {"Vzz_1e21_V_per_m2": 1.83, "asymmetry": 0.0, "isotope": "2H", "quadrupole_coupling_size_MHz": 0.127, "highest_NQR_line_MHz": 0.095}, "H4": {"Vzz_1e21_V_per_m2": 1.87, "asymmetry": 0.01, "isotope": "2H", "quadrupole_coupling_size_MHz": 0.129, "highest_NQR_line_MHz": 0.097}, "H5": {"Vzz_1e21_V_per_m2": 3.57, "asymmetry": 0.14, "isotope": "2H", "quadrupole_coupling_size_MHz": 0.246, "highest_NQR_line_MHz": 0.193}, "H6": {"Vzz_1e21_V_per_m2": 3.43, "asymmetry": 0.15, "isotope": "2H", "quadrupole_coupling_size_MHz": 0.237, "highest_NQR_line_MHz": 0.186}, "H7": {"Vzz_1e21_V_per_m2": 1.83, "asymmetry": 0.04, "isotope": "2H", "quadrupole_coupling_size_MHz": 0.127, "highest_NQR_line_MHz": 0.096}, "H8": {"Vzz_1e21_V_per_m2": 3.6, "asymmetry": 0.15, "isotope": "2H", "quadrupole_coupling_size_MHz": 0.249, "highest_NQR_line_MHz": 0.196}, "H9": {"Vzz_1e21_V_per_m2": 3.2, "asymmetry": 0.15, "isotope": "2H", "quadrupole_coupling_size_MHz": 0.221, "highest_NQR_line_MHz": 0.174}}}, "structure": {"cell": {"a": 9.066, "b": 9.203, "c": 5.987, "beta": 100.39}, "sites": [["B", "4e", 0.2297, 0.0369, 0.0546], ["P", "4e", 0.2453, 0.5489, 0.8456], ["N", "4e", 0.0891, 0.6395, 0.8572], ["N", "4e", 0.2971, 0.083, 0.5333], ["N", "4e", 0.3717, 0.6737, 0.9492], ["H", "4e", -0.0076, 0.5956, 0.7724], ["H", "4e", 0.0785, 0.6908, 1.0037], ["H", "4e", 0.1425, 0.1376, 0.0565], ["H", "4e", 0.18, 0.5524, 0.412], ["H", "4e", 0.2522, 0.1828, 0.4936], ["H", "4e", 0.3015, 0.0593, 0.7004], ["H", "4e", 0.3547, 0.0792, 0.0397], ["H", "4e", 0.359, 0.7325, 0.3584], ["H", "4e", 0.4802, 0.6388, 0.9645]], "relaxed_in": "r²SCAN+rVV10", "starting_structure": "a measured one from the Crystallography Open Database"}, "ground_state": {"method": "r²SCAN+rVV10", "program": "dft", "energy_above_hull_meV_per_atom": 88, "magnetic_order": "none"}, "notes_on_the_results": {"notes": ["By Löwdin's projections, B's p orbital along the axis of Vzz holds 0.89 electrons, and the two across it 1.00 each on average. These counts move charge from anions to cations, so they compare only between sites with like neighbours, and to about 0.03 electron. In our tests an imbalance of under 0.2 electron followed the gradient poorly.", "The remaining notes are on the crystal's structure and ground state.", "Its volume ends 10% smaller than in the measured structure from which it began. The calculation leaves out thermal and zero-point expansion."]}, "run_times": {"this_property": ["r²SCAN+rVV10 single point with electric field gradients (56 atoms, 84 k-points): 15 s on 16 vCPUs (Intel Xeon).", "r²SCAN+rVV10 single point (56 atoms, 84 k-points): 17 s on 16 vCPUs (AMD EPYC).", "Together these used 8.5 vCPU-minutes."]}}